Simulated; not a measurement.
{"title": "Zn(CH₃)₂(g) → ZnCH₃* + CH₃*, at two bonded surface atoms (bare Al and bare As) on AlAs(110)", "sort": "dissociative adsorption", "process": "epitaxy on AlAs from the vapour, or its doping, pretreatment or contamination", "equation": "Zn(CH₃)₂(g) → ZnCH₃* + CH₃*", "surface": "AlAs(110): unreconstructed, and the face of cleavage rather than the usual one of growth. It is clean. The site is two bonded surface atoms (Al and As), which are bare. In the equation, * marks a group on the surface.", "molecules": ["dimethylzinc"], "series": [{"series": "dissociative adsorption, as the crystal changes (reaction: Zn(CH₃)₂(g) → ZnCH₃* + CH₃*; face: (110); cover of the other sites: none; site: two bonded surface atoms)", "what_changes": "the crystal", "here": "AlAs, at two bonded surface atoms (bare Al and bare As)"}, {"series": "dissociative adsorption, as the reaction changes (crystal: AlAs; face: (110); cover of the other sites: none; at two bonded surface atoms (bare Al and bare As))", "what_changes": "the reaction", "here": "Zn(CH₃)₂(g) → ZnCH₃* + CH₃*"}, {"series": "dissociative adsorption, as the face changes (reaction: Zn(CH₃)₂(g) → ZnCH₃* + CH₃*; crystal: AlAs; cover of the other sites: none)", "what_changes": "the face", "here": "(110), at two bonded surface atoms (bare Al and bare As)"}], "method": {"slab": "The slab has 5 atomic layers, and was built at the bulk's r²SCAN+rVV10 lattice constants. Its lowest layer is held, as is the underside's ending of H. The top's reconstruction and cover were chosen, and weren't tested against others. For this record DFT relaxed all but the 24 held atoms of the slab's 72 (Al₃₀As₃₀H₁₂), in a periodic cell of 12.02 by 11.33 Å at 90° (1.36 nm²) that is 27.5 Å high.", "dft": "Plane-wave PAW DFT in our DFT code, with a cutoff of 510 eV (around which the plane waves fade out), a 2×2 mesh of k-points shifted from Γ by 0.5 and 0.5 of a step, Gaussian smearing of 0.02 eV and a dipole correction. Each gas is one molecule in a box, at the same cutoff. Structures were converged on r²SCAN+rVV10's own forces, to 0.03 eV/Å unless a doubt says otherwise, by our optimiser, in which a learned potential only chooses the next point. Each energy is then a single point with a search for lower electronic states, magnetic ones included. The values in HSE06-D3(BJ), rev-vdW-DF2, RPBE and ωB97M-V are such single points on r²SCAN+rVV10's structures, and not those methods' own minima or saddles. RPBE has no dispersion term, so can put a state that dispersion binds, as it does a large adsorbed molecule, far too high.", "search": "Paths were searched with the potential PET-MAD (PET-MAD-S 1.6, learned from r²SCAN without spin), with D3(BJ) added. From 2 choices of reacting atoms it relaxed 101 poses with the bonds half made, tried to climb from 16 of them to saddles, and drove the bonds from 10 other starts, and found 6 paths, repeats included. The choices were of these sorts: ZnCH₃ goes to the Al atom and CH₃ to the As atom; ZnCH₃ goes to the As atom and CH₃ to the Al atom. One of the lowest paths was then tried in DFT. A lower path, or another reaction altogether, may exist. Any barrier between the gas and the path's start wasn't searched for in DFT.", "zero_point_terms": "They are harmonic, from the vibrations of 15 atoms at and around the reacting bonds, with all the others held. Each is for r²SCAN+rVV10's own states, and needn't suit a method whose value is between others."}, "known_errors": ["This sort of step missed our check against measurements. Against 3 measured activation energies of hydrides' and HCl's sticking on Si(001) and Ge(001), with zero-point terms added and the lowest of our mechanisms for each, r²SCAN+rVV10 was off by 0.33 eV on average (98% of their mean size), and too low in each. On the same structures the error was 0.26 eV (77%) in HSE06-D3(BJ), 0.21 eV (62%) in rev-vdW-DF2, 0.19 eV (57%) in RPBE. An apparent activation energy of sticking is only a rough measure of the saddle's energy from the gas.", "In 94 random steps of this kind, a second search with two to four times the tries found a path more than 0.1 eV lower, or one with no barrier, in 6, where barriers averaged 1.0 eV. Six slower ones hadn't ended, and neither search can find a mechanism that wasn't among its routes.", "On our structures, mostly of non-metals, VASP's single points repeated 133 of r²SCAN+rVV10's barriers to 0.008 eV on average (1% of their mean size), and 159 reaction energies to 0.012 eV (1%). A finer k-mesh moved such values by under 0.01 eV on average (under 1%), and by 0.17 eV at most.", "Energies are electronic ones, extrapolated to no smearing, with no zero-point, thermal or entropy terms and no spin–orbit coupling. They hold for this slab and coverage, and the slab's size wasn't varied for this case."], "reacting_bonds": {"site_and_mechanism": "ZnCH₃ goes to the As atom and CH₃ to the Al atom", "bonds_to_form": ["Zn73–As4", "C74–Al8"], "bonds_to_break": ["Zn73–C74"]}, "outcome": "No barrier was found along this path. DFT followed it downhill to the reacted state. It starts 0.32 eV below the reactants apart, with the gas's nearest atom 3.1 Å from one of the surface's. The gas can also stay whole, as the adsorbed complex, and the barrier from that is unknown.", "values": [{"quantity": "barrier from the path's start to its end", "definition": "No saddle was found, in r²SCAN+rVV10. The other methods didn't test that.", "eV": {"r²SCAN+rVV10": 0.0}}, {"quantity": "adsorption energy", "definition": "The energy of the adsorbed complex less that of the reactants apart. It's negative where the gas binds, before it reacts. Only places near the reacting sites were searched.", "eV": {"r²SCAN+rVV10": -1.44, "HSE06-D3(BJ)": -1.61, "rev-vdW-DF2": -1.0, "RPBE": -0.04, "ωB97M-V": -1.39}, "agreement": "The slab's 4 methods with dispersion agree on the sign, and span 0.61 eV, or 42% of r²SCAN+rVV10's value. RPBE, without dispersion, has the same sign as r²SCAN+rVV10.", "zero_point_term_to_add_eV": {"r²SCAN+rVV10": 0.02}}, {"quantity": "reaction energy", "definition": "The energy of the path's end less that of the reactants apart. It's negative where the step releases energy. The product is the minimum in which this path ends, and may not be the lowest.", "eV": {"r²SCAN+rVV10": -1.53, "HSE06-D3(BJ)": -1.73, "rev-vdW-DF2": -1.3, "RPBE": -0.53, "ωB97M-V": -1.59}, "agreement": "The slab's 4 methods with dispersion agree on the sign, and span 0.43 eV, or 28% of r²SCAN+rVV10's value. RPBE, without dispersion, has the same sign as r²SCAN+rVV10.", "zero_point_term_to_add_eV": {"r²SCAN+rVV10": 0.04}}, {"quantity": "reaction energy to the lowest product found", "definition": "The same equation's energy, to the lowest product of a separate search over sites and conformers, which a learned potential proposed and DFT relaxed. No path to that product was calculated. This case's series take this value. Its route or site, before it relaxed: ZnCH₃ goes to the As atom and CH₃ to the Al atom. In it As4 is bonded to Zn73, Al7, Al16 and Al8; Al8 is bonded to C74, As5, As20 and As4; Zn73 is bonded to C78 and As4; C74 is bonded to H75, H77, H76 and Al8.", "eV": {"r²SCAN+rVV10": -1.64, "HSE06-D3(BJ)": -1.84, "rev-vdW-DF2": -1.4, "RPBE": -0.64, "ωB97M-V": -1.7}, "agreement": "The slab's 4 methods with dispersion agree on the sign, and span 0.44 eV, or 27% of r²SCAN+rVV10's value. RPBE, without dispersion, has the same sign as r²SCAN+rVV10."}], "states": {"about": "All of these are r²SCAN+rVV10's, unless a key names another method. An atom's number is its place in the cell, and a bonded neighbour is any atom within about 1.3 times the sum of the covalent radii, which at a saddle can be a mere contact. Energies count from the surface before the step, with any arriving gas far away. A slab's gap and edges are those of the whole thin slab at its k-points, surface states and underside included, so they aren't the material's own. Those points omit Γ, so they can overstate even the slab's gap, and serve only to compare states. Where a molecule has no bound empty level, its LUMO is a state of its box. The dipole is the whole cell's, and is positive where its positive end is on top.", "in_order": [{"state": "the surface before the step", "is": "a minimum", "bonded_neighbours_Å": {"As4": "Al7 2.41, Al8 2.41, Al16 2.46", "Al8": "As5 2.41, As20 2.41, As4 2.41"}, "bader_charges_e": {"As4": -1.93, "Al8": 1.97}, "gap_eV": {"r²SCAN+rVV10": 1.86, "HSE06-D3(BJ)": 2.21}, "band_edges_from_the_vacuum_eV": {"r²SCAN+rVV10": {"highest_filled": -5.81, "lowest_empty": -3.95}, "HSE06-D3(BJ)": {"highest_filled": -6.01, "lowest_empty": -3.8}}, "dipole_e_Å": 0.06}, {"state": "the arriving gas", "is": "a molecule of ZnC₂H₆", "lengths_Å": {"Zn73–C74": 1.91}, "bonded_neighbours_Å": {"Zn73": "C78 1.91, C74 1.91", "C74": "H77 1.09, H75 1.09, H76 1.09, Zn73 1.91"}, "bader_charges_e": {"Zn73": 0.8, "C74": -0.37}, "homo_lumo_gap_eV": {"r²SCAN+rVV10": 5.88, "HSE06-D3(BJ)": 6.15}}, {"state": "the adsorbed complex", "is": "a minimum off the path, the lowest that was found with the gas whole, which may lie at another site", "energy_eV": -1.44, "lengths_Å": {"Zn73–C74": 2.12, "Zn73–As10": 2.5, "C78–Al8": 2.16}, "bonded_neighbours_Å": {"Al8": "C78 2.16, As4 2.43, As5 2.47, As20 2.48", "As10": "Al2 2.45, Al1 2.45, Al22 2.52, Zn73 2.50", "Zn73": "C74 2.12, C78 2.13, As10 2.50", "C74": "H75 1.09, H76 1.10, H77 1.10, Zn73 2.12, Al7 2.16", "C78": "H80 1.09, H79 1.10, H81 1.10, Zn73 2.13, Al8 2.16"}, "bader_charges_e": {"Al8": 2.13, "As10": -1.86, "Zn73": 0.84, "C74": -0.74, "C78": -0.74, "sum over the atoms from the gas": -0.41}, "gap_eV": {"r²SCAN+rVV10": 1.89, "HSE06-D3(BJ)": 2.24}, "dipole_e_Å": 0.49, "other_bonds_since_the_reactants": "Al7–C74, Al8–C78 and As10–Zn73 formed"}, {"state": "the path's start", "is": "no minimum, but the point from which DFT's free relaxation began, as the potential's search placed it", "energy_eV": -0.32, "lengths_Å": {"Zn73–As4": 3.91, "C74–Al8": 3.45, "Zn73–C74": 1.92}}, {"state": "the path's end", "is": "a minimum", "energy_eV": -1.53, "lengths_Å": {"Zn73–As4": 2.33, "C74–Al8": 1.96, "Zn73–C74": 4.4}, "bonded_neighbours_Å": {"As4": "Zn73 2.33, Al7 2.42, Al16 2.46, Al8 2.54", "Al8": "C74 1.96, As20 2.47, As5 2.47, As4 2.54", "Zn73": "C78 1.92, As4 2.33", "C74": "H76 1.09, H75 1.09, H77 1.10, Al8 1.96"}, "bader_charges_e": {"As4": -1.75, "Al8": 2.19, "Zn73": 0.69, "C74": -0.75, "sum over the atoms from the gas": -0.43}, "gap_eV": {"r²SCAN+rVV10": 1.9, "HSE06-D3(BJ)": 2.26}, "dipole_e_Å": 0.24}]}, "structures": {"about": "Positions in Å of the reacting groups and the atoms that hold them, with the vacuum along +z. The slab is periodic in its plane, so two bonded atoms may be printed a cell apart. The minima and saddles are r²SCAN+rVV10's.", "the path's start": "As4 2.01 4.03 15.54; As5 6.01 4.02 15.53; Al7 0.00 5.19 14.86; Al8 4.01 5.23 14.93; Al16 2.01 2.80 13.40; As20 4.01 7.03 13.31; Zn73 3.54 5.29 18.91; C74 4.03 6.89 17.95; H75 5.00 6.82 17.46; H76 3.29 7.22 17.22; H77 4.12 7.69 18.69; C78 3.08 3.83 20.06; H79 3.37 2.87 19.64; H80 3.58 3.94 21.02; H81 2.00 3.81 20.25", "the path's end": "As4 2.06 4.24 15.22; As5 5.97 3.98 15.52; Al7 -0.14 5.18 14.88; Al8 4.16 5.65 15.38; Al16 2.02 2.77 13.24; As20 4.02 7.00 13.32; Zn73 2.75 2.47 16.56; C74 4.02 6.65 17.05; H75 4.90 7.29 17.21; H76 3.14 7.29 17.09; H77 3.97 5.96 17.90; C78 3.50 1.10 17.69; H79 4.39 0.63 17.26; H80 3.82 1.58 18.62; H81 2.77 0.32 17.92"}, "run_times": ["relaxations with the learned potential PET-MAD and D3(BJ) (72 atoms): 16 s on 8 vCPUs (AMD EPYC).", "search for the step's paths with the learned potential PET-MAD and D3(BJ) (81 atoms): 1,636 s on 16 vCPUs (Intel Xeon).", "r²SCAN+rVV10 relaxation in our DFT code, with the learned potential PET-MAD choosing the steps, 6 runs (72 to 81 atoms): 43 to 602 s each on 16 vCPUs (AMD EPYC, Intel Xeon).", "r²SCAN+rVV10 single point in our DFT code, with a search for lower electronic states, 8 runs (72 to 81 atoms): 77 to 363 s each on 16 vCPUs (AMD EPYC, Intel Xeon, Intel Xeon 6975P-C, Intel Xeon Platinum 8259CL).", "r²SCAN+rVV10 relaxation of a molecule in our DFT code, with the learned potential PET-MAD choosing the steps (9 atoms): 16 s on 8 vCPUs (AMD EPYC).", "r²SCAN+rVV10 single point of a molecule in our DFT code, with a search for lower electronic states (9 atoms): 17 s on 8 vCPUs (AMD EPYC).", "r²SCAN+rVV10 search for saddles and their ends in our DFT code, with the learned potential PET-MAD choosing the steps (81 atoms): 948 s on 16 vCPUs (AMD EPYC 9755).", "search for the lowest product with the learned potential PET-MAD and D3(BJ) (81 atoms): 209 s on 16 vCPUs (Intel Xeon).", "rev-vdW-DF2 single point in our DFT code, with a search for lower electronic states, 2 runs (72 to 81 atoms): 54 to 79 s each on 16 vCPUs (AMD EPYC).", "RPBE single point in our DFT code, with a search for lower electronic states, 2 runs (72 to 81 atoms): 41 to 88 s each on 16 vCPUs (AMD EPYC, Intel Xeon).", "HSE06-D3(BJ) single point in our DFT code, with a search for lower electronic states (81 atoms): 468 s on 16 vCPUs (AMD EPYC).", "ωB97M-V single point in our DFT code, with a search for lower electronic states (81 atoms): 2,578 s on 16 vCPUs (AMD EPYC).", "rev-vdW-DF2 single point of a molecule in our DFT code, with a search for lower electronic states (9 atoms): 94 s on 8 vCPUs (Intel Xeon).", "RPBE single point of a molecule in our DFT code, with a search for lower electronic states (9 atoms): 56 s on 8 vCPUs (Intel Xeon).", "HSE06-D3(BJ) single point of a molecule in our DFT code, with a search for lower electronic states (9 atoms): 121 s on 8 vCPUs (Intel Xeon).", "ωB97M-V single point of a molecule in our DFT code, with a search for lower electronic states (9 atoms): 247 s on 8 vCPUs (Intel Xeon).", "HSE06-D3(BJ) single point in our DFT code, with a search for lower electronic states (72 atoms): 22 s on one H200.", "ωB97M-V single point in our DFT code, with a search for lower electronic states (72 atoms): 50 s on one H200.", "rev-vdW-DF2 single points on 2 structures in our DFT code, with a search for lower electronic states (81 atoms): 160 s on 16 vCPUs (AMD EPYC).", "RPBE single points on 2 structures in our DFT code, with a search for lower electronic states (81 atoms): 378 s on 16 vCPUs (Intel Xeon).", "HSE06-D3(BJ) single points on 2 structures in our DFT code, with a search for lower electronic states (81 atoms): 1,105 s on 16 vCPUs (AMD EPYC).", "ωB97M-V single points on 2 structures in our DFT code, with a search for lower electronic states (81 atoms): 4,514 s on 16 vCPUs (AMD EPYC).", "r²SCAN+rVV10 force constants by finite differences in our DFT code, 3 runs (72 to 81 atoms): 349 to 2,637 s each on 16 vCPUs (AMD EPYC, Intel Xeon).", "r²SCAN+rVV10 force constants by finite differences in our DFT code (9 atoms): 778 s on 8 vCPUs (Intel Xeon)."]}